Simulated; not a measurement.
{"formula": "LaC2BrO6", "space_group": "C2/c", "property": "orbital make-up of the electronic states", "method": {"name": "r²SCAN, with Löwdin's projections of the states", "program": "our DFT code", "known_error": "In our tests on 61 crystals, our DFT code and VASP agreed within 0.05 eV on a centre and 1 point on a share nine times in ten, but another choice of orbitals often changes a share by 10 to 60% of itself, and typically moves a centre by 0.1 eV, or by 0.3 for an early metal's d and 0.7 for a metal's p."}, "notes": ["Our DFT code projects the states on free atoms' orbitals, made orthogonal by Löwdin's method, and our own script averages over energy, so counts and shares are approximate.", "A shell's centre is the mean energy of the middle 80% of its filled states, over all its element's atoms, and its marks are the means around their 10% and 90% points. Its count includes its share of the bonds, so a formally empty shell has one too.", "What a shell has below the lowest energy that is counted, as in the 2s bands of N, O and F, is left out, so its count can be short.", "Energies are from the valence-band top, and states are counted down to −12 eV. A shell may have gaps between its marks, so its centre is a mean and needn't be a level. Weight in a distant band can pull a mark far out, and the centre too.", "The shares of the highest filled and the lowest empty state are means over any states that are degenerate with them. Those within 0.3 eV can differ, since a flatter band nearby can outweigh that state.", "The rest of the states lies in shells that aren't named, such as most elements' outer s, or in no orbital, as between the atoms. Most metals' empty p shells aren't projected on, so their neighbours' counts and shares take in part of that weight.", "The d shell of La is wide enough to take in part of the neighbours' states, so its weight in the filled states can be too high.", "The f shell of La is empty in the free atom, so its count is mixed in from other states, and its weight in the filled states depends much on the projection.", "r²SCAN puts the empty f levels of La too low, so their share of the lowest empty states can be too high.", "These states are calculated without spin–orbit coupling, which would split Br 4p.", "The remaining notes are on the crystal's structure and ground state.", "The gap in r²SCAN is typically 20 to 30% too narrow, by our tests."], "values": {"filled_shells": {"La 5d": {"electrons_per_atom": 1.0, "centre_eV": -3.87, "lower_mark_eV": -7.3, "upper_mark_eV": -0.9}, "La 4f": {"electrons_per_atom": 0.2, "centre_eV": -2.41, "lower_mark_eV": -6.3, "upper_mark_eV": -0.4}, "C 2p": {"electrons_per_atom": 1.4, "centre_eV": -5.73, "lower_mark_eV": -6.5, "upper_mark_eV": -5.0}, "Br 4p": {"electrons_per_atom": 4.7, "centre_eV": -1.02, "lower_mark_eV": -5.3, "upper_mark_eV": -0.1}, "O 2p": {"electrons_per_atom": 4.6, "centre_eV": -3.02, "lower_mark_eV": -6.9, "upper_mark_eV": -0.5}}, "shares_within_0.3_eV_of_the_valence_band_top_percent": {"Br 4p": 54, "O 2p": 44, "La 5d": 1, "the rest": 1}, "shares_within_0.3_eV_of_the_conduction_band_bottom_percent": {"Br 4p": 55, "O 2p": 27, "La 5d": 3, "La 4f": 3, "C 2p": 2, "the rest": 10}, "shares_of_the_highest_filled_state_percent": {"Br 4p": 63, "O 2p": 35, "La 5d": 1, "the rest": 1}, "shares_of_the_lowest_empty_state_percent": {"Br 4p": 54, "O 2p": 27, "La 5d": 5, "La 4f": 3, "C 2p": 2, "the rest": 10}}, "structure": {"cell": {"a": 9.691, "b": 9.316, "c": 7.907, "beta": 124.8}, "sites": [["La", "4e", 0, 0.0763, 0.25], ["C", "8f", 0.2371, 0.3605, 0.2086], ["Br", "4e", 0, 0.6018, 0.25], ["O", "8f", 0.1335, 0.0875, 0.6248], ["O", "8f", 0.142, 0.2688, 0.2044], ["O", "8f", 0.22, 0.4151, 0.0436]], "relaxed_in": "r²SCAN", "starting_structure": "a calculated one from the Alexandria database"}, "ground_state": {"method": "r²SCAN", "program": "our DFT code", "energy_above_hull_meV_per_atom": 63, "magnetic_order": "none"}, "run_times": {"this_property": ["Our DFT code, r²SCAN single point with density of states (20 atoms, 4×4×4 k-mesh, 9×9×9 k-mesh for the density of states): 32 s on 16 vCPUs (Intel Xeon)."]}}